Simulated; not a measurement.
{"formula": "K2Ni(SO4)2·6H2O", "space_group": "P2_1/c", "property": "magnetic ground state among collinear orders", "method": {"name": "r²SCAN+U (U = 2.4 eV on Ni)", "program": "dft", "known_error": "On oxides and halides with a U in our tests, it told rightly whether a magnet has a net moment or is an antiferromagnet in 158 of 184, missed measured ordered moments by 0.3 μB on average, and gave an order to 10 of 11 that really have none. Its competing phases and elements may have used one too. Put on one zero, their energies agreed within 0.13 meV per atom in nine of ten, but about one magnetic run in fifty ended in another state."}, "notes": ["The moments are spins alone, and a site's is that within a sphere whose radius is about 0.4 of its atom's shortest bond.", "In our tests on oxides of divalent Mn or Ni, the gap in r²SCAN with a U was mostly too narrow, by up to 1.8 eV."], "caution": "Some of these results are doubtful; see the notes after them.", "structure": {"cell": {"a": 6.13, "b": 12.103, "c": 8.922, "beta": 104.7}, "sites": [["K", "4e", 0.3448, 0.157, 0.6357], ["Ni", "2a", 0, 0, 0], ["H", "4e", 0.0012, 0.6893, 0.6398], ["H", "4e", 0.0728, 0.5992, 0.7691], ["H", "4e", 0.0886, 0.123, 0.2518], ["H", "4e", 0.3182, 0.0863, 0.2174], ["H", "4e", 0.3407, 0.5572, 0.4012], ["H", "4e", 0.3293, 0.6448, 0.5279], ["S", "4e", 0.2768, 0.633, 0.0874], ["O", "4e", 0.0351, 0.1144, 0.8317], ["O", "4e", 0.0536, 0.6713, 0.1047], ["O", "4e", 0.1645, 0.1118, 0.1687], ["O", "4e", 0.2497, 0.5714, 0.9411], ["O", "4e", 0.3016, 0.5664, 0.5005], ["O", "4e", 0.3845, 0.5593, 0.2185], ["O", "4e", 0.4268, 0.7298, 0.0895]], "relaxed_in": "r²SCAN+U (U = 2.4 eV on Ni)", "starting_structure": "a measured one from the Crystallography Open Database"}, "values": {"magnetic_order": "ferromagnetic", "kind_of_order_is_decided_in_this_method": false, "net_moment_μB_per_formula_unit": 2.0, "magnetisation_T": 0.073, "site_moments_μB": {"Ni": 1.73}}, "ground_state": {"method": "r²SCAN+U", "program": "dft", "energy_above_hull_meV_per_atom": 0}, "notes_on_the_results": {"notes": ["The lowest orders that were compared lie within 1 meV per magnetic atom of each other, so in this method the crystal would order only below about 10 K, if at all, unless other pairs of spins couple more strongly.", "The magnetic order is undecided, since the lowest states are too close to rank with confidence. One of them has opposed spins and no net moment, and the values are for another.", "This is the lowest state found from seven collinear starts. With the full k-points, and relaxed only where that promised a gain, the best other state, in which the share of Ni–Ni pairs that are opposed is none at 6.13 Å and all at 7.52 Å, lies within 0.1 meV per Ni of it."]}}